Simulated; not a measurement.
{"formula": "C12H16FeN2O8", "space_group": "P-1", "property": "relaxed structure and formation energy", "method": {"name": "r²SCAN+rVV10", "program": "dft", "known_error": "On molecular and organic crystals with hydrogen in our tests, none with a Hubbard U, it put 14 formation energies 0.1 eV per atom below their measured enthalpies, and made volumes 5% too small, on average. Its competing phases and elements may have used any of our builds. Put on one zero, their energies agreed within 0.13 meV per atom in nine of ten, but about one magnetic run in fifty ended in another state."}, "notes": ["The hull is built from a list of measured and predicted phases of these elements, in the same method. Most of those were relaxed by a learned potential and then loosely by DFT, which in a few left the potential's cell as it was.", "In our tests the cohesive energies of 22 transition metals missed by 0.4 eV per atom on average, and a compound carries its elements' errors in proportion.", "The formation energy leaves out zero-point energy, which matters with so much hydrogen.", "The cohesive energy is relative to free atoms, and not to free molecules.", "An organic compound can lie far above the hull and still keep, since its bonds change only over high barriers.", "The groups are judged by their atoms' distances, and leave out bonds to metals.", "A label such as H1 counts that element's sites, in the structure's order.", "The formation energy is relative to N₂ molecules, H₂ molecules, ferromagnetic bcc Fe, graphite and O₂ molecules.", "Our list of phases has no other structure of this formula, so none was compared.", "Without a U, the gap in r²SCAN+rVV10 of a compound with moments on an open d shell can be several times too narrow.", "r²SCAN+rVV10 can choose the wrong magnetic order, or give one to a crystal that really has none."], "caution": "Some of these results are doubtful; see the notes after them.", "structure": {"cell": {"a": 6.258, "b": 6.655, "c": 9.231, "alpha": 95.66, "beta": 104.73, "gamma": 113.82}, "sites": [["N", "2i", 0.2435, 0.1457, 0.2296], ["H", "2i", 0.0502, 0.9074, 0.691], ["H", "2i", 0.0733, 0.6589, 0.8794], ["H", "2i", 0.1224, 0.3264, 0.8545], ["H", "2i", 0.1626, 0.6632, 0.5557], ["H", "2i", 0.2002, 0.2023, 0.5857], ["H", "2i", 0.2634, 0.7627, 0.0487], ["H", "2i", 0.3506, 0.2723, 0.8718], ["H", "2i", 0.4382, 0.7825, 0.8267], ["Fe", "1a", 0, 0, 0], ["C", "2i", 0.1469, 0.1447, 0.3442], ["C", "2i", 0.2864, 0.2043, 0.4977], ["C", "2i", 0.3053, 0.6747, 0.2977], ["C", "2i", 0.3589, 0.7189, 0.581], ["C", "2i", 0.4609, 0.7295, 0.4627], ["C", "2i", 0.4888, 0.2175, 0.2679], ["O", "2i", 0.0737, 0.5882, 0.2671], ["O", "2i", 0.1759, 0.8016, 0.9571], ["O", "2i", 0.2243, 0.2668, 0.9182], ["O", "2i", 0.4164, 0.7222, 0.2002]], "relaxed_in": "r²SCAN+rVV10", "before_relaxation": {"source": "a measured one from the Crystallography Open Database", "space_group": "P-1", "cell": {"a": 6.349, "b": 6.936, "c": 9.282, "alpha": 95.62, "beta": 104.58, "gamma": 113.44}, "sites": [["N", "2i", 0.2493, 0.1438, 0.2353], ["H", "2i", 0.01, 0.895, 0.677], ["H", "2i", 0.099, 0.696, 0.895], ["H", "2i", 0.14, 0.317, 0.869], ["H", "2i", 0.186, 0.672, 0.556], ["H", "2i", 0.221, 0.207, 0.574], ["H", "2i", 0.241, 0.768, 0.03], ["H", "2i", 0.333, 0.27, 0.881], ["H", "2i", 0.443, 0.797, 0.805], ["Fe", "1a", 0, 0, 0], ["C", "2i", 0.1573, 0.148, 0.3497], ["C", "2i", 0.295, 0.2091, 0.5017], ["C", "2i", 0.3016, 0.6699, 0.295], ["C", "2i", 0.3587, 0.7228, 0.5774], ["C", "2i", 0.4567, 0.7275, 0.4598], ["C", "2i", 0.49, 0.2113, 0.2729], ["O", "2i", 0.0757, 0.5836, 0.2664], ["O", "2i", 0.1681, 0.7999, 0.9564], ["O", "2i", 0.2184, 0.2551, 0.9145], ["O", "2i", 0.41, 0.7154, 0.1986]]}}, "values": {"formation_energy_eV_per_atom": -0.549, "energy_above_hull_meV_per_atom": 149, "cohesive_energy_eV_per_atom": 4.84, "band_gap_eV": 0.92, "gap_is_direct": false, "least_direct_gap_eV": 0.95, "density_g_per_cm3": 1.87, "volume_Å3_per_atom": 8.49, "magnetic_order": "ferromagnetic", "kind_of_order_is_decided_in_this_method": false, "net_moment_μB_per_formula_unit": 4.0, "covalent_groups_of_non_metals_per_formula_unit": {"C6H4NO2": 2, "H2O": 4}, "dimensions_of_bonding": 0, "is_polar": false, "nearest_neighbours_Å": {"H–O": 0.98, "H–C": 1.08, "C–O": 1.26, "N–C": 1.34, "C–C": 1.38, "Fe–O": 2.1}, "neighbours": {"N": "2 C at 1.34 and 1.35 Å (118° apart) and 1 Fe at 2.12 Å", "H1, H4, H5 and H8": "1 C at 1.08 Å", "H2 and H3": "1 O at 0.98 Å, facing 1 O at 1.75 to 1.76 Å (O–H···O 172 to 176°)", "H6 and H7": "1 O at 0.98 to 1.00 Å, facing 1 O at 1.60 to 1.74 Å (O–H···O 175 to 176°)", "Fe": "4 O (2 at 2.10 and 2 at 2.12 Å) and 2 N at 2.12 Å [FeO₄N₂ octahedron]", "C1 and C6": "1 H at 1.08 Å, 1 N at 1.34 to 1.35 Å and 1 C at 1.38 Å (N–C–C 123°)", "C2 and C4": "1 H at 1.08 Å and 2 C at 1.38 to 1.39 Å (C–C–C 119°)", "C3": "2 O at 1.26 Å (125° apart) and 1 C at 1.50 Å", "C5": "3 C (2 at 1.39 and 1 at 1.50 Å)", "O1 and O4": "1 C at 1.26 Å", "O2 and O3": "2 H at 0.98 to 1.00 Å (106 to 107° apart) and 1 Fe at 2.10 to 2.12 Å"}, "lowest_mixture_of_other_formulas": [{"formula": "(NH4)2CO3·H2O", "space_group": "Pnma", "share_of_atoms": 0.363, "formation_energy_eV_per_atom": -0.855, "structure_is_from": "OQMD"}, {"formula": "C", "share_of_atoms": 0.286}, {"formula": "H2O", "space_group": "R-3", "share_of_atoms": 0.231, "formation_energy_eV_per_atom": -1.067, "structure_is_from": "the Materials Project"}, {"formula": "Fe3O4", "space_group": "Fd-3m", "share_of_atoms": 0.06, "formation_energy_eV_per_atom": -1.677, "structure_is_from": "the Materials Project"}, {"formula": "NH3·H2O", "space_group": "Pbca", "share_of_atoms": 0.06, "formation_energy_eV_per_atom": -0.675}], "energy_above_that_mixture_meV_per_atom": 149}, "measured": ["Measured at an unlisted temperature: a = 6.349 Å, b = 6.936 Å, c = 9.282 Å, α = 95.62°, β = 104.58° and γ = 113.44° (Liu et al., Acta Crystallographica C, 1999; COD 2009069). The relaxed volume is 6.4% smaller. In the measured cell, the relaxed fractional coordinates put every atom but H within 0.08 Å of its measured place, and every H within 0.25 Å. A measured place of H is often rough, above all where it was found with X-rays, which hardly see H and put it too near the atom that it is bonded to.", "Measured: volume 9.07 Å³/atom (293 K, diffraction)."], "notes_on_the_results": {"notes": ["DFT reaches this structure both by itself and after a learned potential has taken the relaxation's first steps. No distortion of lower symmetry was looked for, except any that an order of spins or orbitals brings, so the crystal may be unstable against one.", "Another state ties with parallel spins, which are shown by convention.", "The lowest orders that were compared lie within 1 meV per magnetic atom of each other, so in this method the crystal would order only below about 10 K, if at all, unless other pairs of spins couple more strongly.", "Its volume ends 6% smaller than in the measured structure from which it began. The calculation leaves out thermal and zero-point expansion.", "The strongest bonds, judged by their lengths, form separate FeC₁₂O₈N₂H₁₆ groups, and the shortest contact between those is H–O at 1.60 Å. Between atoms other than H it is O–O at 2.60 Å.", "The magnetic order is undecided, since the lowest states are too close to rank with confidence.", "The band gap is indirect, from the zone-boundary point k = (0, 0.5, −0.5) to the zone-boundary point k = (0.5, 0, −0.5). Both edges of the gap belong to the minority spin. The least direct gap within one spin lies at the zone-boundary point k = (0.5, 0, −0.5). Here k is in the reciprocal axes of the conventional cell."]}, "run_times": {"relaxation_and_ground_state": ["The learned potential PET-OMat, first guess at the structure, which DFT may not use (39 atoms): 17 s on 4 vCPUs (AMD EPYC).", "r²SCAN+rVV10 single point, 18 runs: from 5 s (39 atoms, 48 k-points, light settings) to 67 s (39 atoms, 144 k-points, spin-polarised) on 16 vCPUs, summing to 7.7 min.", "r²SCAN+rVV10 relaxation, 12 runs: from 15 s (39 atoms, 144 k-points, 2 steps) to 2.1 min (78 atoms, 72 k-points, spin-polarised, 2 steps) on 16 vCPUs, summing to 10 min.", "r²SCAN+rVV10 single point with band energies, 2 runs (39 atoms, 144 k-points, spin-polarised): 31 s (bands at 30 k-points) and 2.0 min (bands at 231 k-points) on 16 vCPUs.", "Together these used 5.5 vCPU-hours."]}}